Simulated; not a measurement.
{"property": "core-level binding energies and their shifts (XPS)", "surface": "Ir(111), with a quarter layer of O in fcc hollows (2×2)", "species": "CpH (cyclopentadiene), adsorbed whole. 3 of its C are each bonded to 1 Ir of the surface; 1 of its C is bonded to 1 O of the surface. Within the slab 1 Ir–O bond opened.", "structure_from": "r²SCAN+rVV10 in our DFT code relaxed it, after a search with a learned potential. It's the lowest structure found in which the adsorbate stays whole, and its reactions, which may lead lower, weren't searched for. In that functional it lies at -1.96 eV from the clean slab and the free adsorbate.", "slab": "The slab was cut from the bulk crystal, with 4 atomic layers. The lowest 2 are held at the bulk's places. Here its cell has 64 Ir, 4 O, 5 C and 6 H in all, on 1.02 nm², which makes 0.98 of the added species per nm².", "definition": "A binding energy is the energy that takes one electron out of that atom's core shell, with the other electrons relaxed and the nuclei held, as in the main line of an X-ray photoelectron spectrum (XPS). It counts from the Fermi level. For a shift from a gas, the clean face's work function is added. A shift is this line less the other, so that a positive one is a higher binding energy. Its initial-state part is the change in the depth of the shell's Kohn–Sham level without a hole, and its final-state part is the rest, which is negative where the hole is better screened. Satellites, multiplets and vibrations are left out.", "method": "Plane-wave PAW DFT in VASP 6.6.1, in r²SCAN, RPBE and PBEsol, all on that one structure, with a cutoff of 450 eV, real-space projectors, Gaussian smearing of 0.15 eV, a shifted 3×3 mesh, and the Coulomb kernel cut off across the vacuum. The PAW files are Ir, O, C and H. Each energy is the difference of two self-consistent total energies, with and without the hole (ΔSCF). The hole is spherical and has no spin, and the rest of the core is frozen. The runs have no spin. The electron goes to the Fermi level. Our own classical correction, for a charge and its mirror image with the calculated dipole, takes out the repulsion of the hole's periodic images. Charges are Bader's, from critic2, and count the hole's own. They're only a rough guide to a shift, since a hole makes its atom's basin swell, and the border between two atoms of one element moves easily. So a species' gain of Bader electrons overstates what the hole draws from the slab, most of all where its atom is bonded to the surface. A bond here is a distance within about 0.4 Å of the sum of two covalent radii.", "scale": "The calculation gives only differences, so each functional is made to match one measured line of each element, which no shift depends on: C 1s at 290.84 eV in CH4 gas (as given by Wang and Chong, 2025); Ir 4f7/2 at 60.8 eV from the Fermi level in iridium (as given by the X-Ray Data Booklet); O 1s at 539.9 eV in H2O gas (as given by Ozaki et al., 2016).", "known_errors": "Our lab check was on faces of metals, clean and with atoms or small molecules. r²SCAN missed 19 measured shifts of the substrate's own top atoms by 0.07 eV on average, or 20% of their mean size (RPBE by 0.06 eV and PBEsol by 0.06 eV), and by 0.1 at most, and had the right sign in 15 of the 15 of 0.2 eV or more. It missed 34 binding energies by 0.20 eV on average, or 0.05% (RPBE by 0.26 eV and PBEsol by 0.27 eV), and by 0.7 at most. In a change of those from one species or surface to another it missed by 0.29 eV, or 23% of the changes' mean size. That met our own marks. It had no case like this one, with such a species on this sort of substrate, so these values' errors may be larger. On the molecules by which we chose the PAW files, r²SCAN's shifts differed on average from those of all-electron PySCF, whose whole core relaxes, by 0.05 eV for C (1%; 10 molecules; 0.03 eV in the final-state part alone) and 0.03 eV for O (2%; 8 molecules; 0.05 eV in the final-state part alone). No all-electron calculation has tested the frozen core of Ir. In tests on Al, Cu or Ru, a line moved by 0.02 eV on average and 0.07 at most with the holes twice as far apart, at the same coverage (6 holes, in PBEsol); by 0.01 eV on average and 0.02 at most with a finer k-mesh (6 holes, in PBEsol); by 0.04 eV on average and 0.14 at most with a cutoff of 600 eV and exact projectors (6 holes, in r²SCAN). At the top of a tall species the holes' distance moved one by 0.11 eV. No thicker slab of a metal was tested. No shift of a surface species from a free molecule was checked against measurements, and such a one also has the error of the face's vacuum level. The lines are for this coverage, and include the field of the species in the other cells. In three PBEsol tests outside metals, a quarter of the coverage moved a line by 0.14 to 0.37 eV, or 14 to 27% of the species' change to the vacuum level. A line also depends on its structure: bonds 0.02 Å shorter moved one molecule's Hf 4f by 0.22 eV.", "substrate": {"about": "Its own lines are of a hole in a supercell of 64 atoms of the bulk crystal, at the slab's calculated lattice. The scales' crystals have lattices of their own, so even a pure metal's line can differ a little from the one that sets its scale.", "binding_energy_eV": {"Ir 4f7/2": {"r²SCAN": 60.81, "RPBE": 60.81, "PBEsol": 60.81}}, "clean_face's_work_function_eV": {"r²SCAN": 5.71, "RPBE": 5.47, "PBEsol": 5.73}, "work_function_with_the_species_in_r²SCAN_eV": 4.71}, "lines": [{"line": "C 1s", "atom": "C1", "which_is": "C in CpH, bonded to H and 2 C, and to Ir of the surface", "atoms_like_it_with_itself": 3, "bond_lengths_ang": {"H": [1.08], "C": [1.42, 1.52], "surface Ir": [2.2]}, "height_over_the_clean_face's_outermost_heavy_atom_ang": 1.1, "binding_energy_eV": {"r²SCAN": 283.76, "RPBE": 283.83, "PBEsol": 283.93}, "shifts": [{"from": "free CpH's C bonded to H and 2 C (the one at 290.01 eV in r²SCAN, 1.35 and 1.49 Å from its heavy neighbours)", "eV": {"r²SCAN": -0.53, "RPBE": -0.67, "PBEsol": -0.49}, "initial-state_part_in_r²SCAN_eV": 2.23, "final-state_part_in_r²SCAN_eV": -2.76}], "in_r²SCAN": {"bader_charge_without_and_with_the_hole_e": [-0.12, -1.13], "species'_gain_of_bader_electrons_with_the_hole": 0.82, "range_of_the_like_atoms'_initial-state_shifts_from_this_one_eV": [-0.32, 0.18], "correction_for_the_hole's_images_already_included_eV": -0.02}}, {"line": "C 1s", "atom": "C2", "which_is": "C in CpH, bonded to H and 2 C, and to O of the surface", "atoms_like_it_with_itself": 1, "bond_lengths_ang": {"H": [1.09], "C": [1.54, 1.55], "surface O": [1.43]}, "height_over_the_clean_face's_outermost_heavy_atom_ang": 1.4, "binding_energy_eV": {"r²SCAN": 285.33, "RPBE": 285.37, "PBEsol": 285.42}, "shifts": [{"from": "free CpH's C bonded to H and 2 C (the one at 290.01 eV in r²SCAN, 1.35 and 1.50 Å from its heavy neighbours)", "eV": {"r²SCAN": 1.03, "RPBE": 0.88, "PBEsol": 1.01}, "initial-state_part_in_r²SCAN_eV": 3.1, "final-state_part_in_r²SCAN_eV": -2.07}], "in_r²SCAN": {"bader_charge_without_and_with_the_hole_e": [0.49, -0.53], "species'_gain_of_bader_electrons_with_the_hole": 1.02, "correction_for_the_hole's_images_already_included_eV": -0.04}}, {"line": "C 1s", "atom": "C3", "which_is": "C in CpH, bonded to 2 H and 2 C", "atoms_like_it_with_itself": 1, "bond_lengths_ang": {"H": [1.09, 1.1], "C": [1.52, 1.55]}, "height_over_the_clean_face's_outermost_heavy_atom_ang": 1.7, "binding_energy_eV": {"r²SCAN": 284.12, "RPBE": 284.21, "PBEsol": 284.2}, "shifts": [{"from": "free CpH's C bonded to 2 H and 2 C", "eV": {"r²SCAN": -1.11, "RPBE": -1.22, "PBEsol": -1.08}, "initial-state_part_in_r²SCAN_eV": 1.34, "final-state_part_in_r²SCAN_eV": -2.45}], "in_r²SCAN": {"bader_charge_without_and_with_the_hole_e": [0.01, -1.07], "species'_gain_of_bader_electrons_with_the_hole": 0.61, "correction_for_the_hole's_images_already_included_eV": -0.07}}, {"line": "Ir 4f7/2", "atom": "Ir4", "which_is": "surface Ir bonded to 9 Ir, and to 2 C of the species", "atoms_like_it_with_itself": 1, "bond_lengths_ang": {"Ir": "2.70 to 2.90", "species C": [2.2, 2.25]}, "height_over_the_clean_face's_outermost_heavy_atom_ang": -1.0, "binding_energy_eV": {"r²SCAN": 60.48, "RPBE": 60.5, "PBEsol": 60.49}, "shifts": [{"from": "the substrate's own line", "eV": {"r²SCAN": -0.33, "RPBE": -0.31, "PBEsol": -0.32}, "initial-state_part_in_r²SCAN_eV": -0.51, "final-state_part_in_r²SCAN_eV": 0.18}], "in_r²SCAN": {"bader_charge_without_and_with_the_hole_e": [0.06, -0.1], "correction_for_the_hole's_images_already_included_eV": 0.0}}, {"line": "O 1s", "atom": "O5", "which_is": "surface O bonded to 2 Ir, and to C of the species", "atoms_like_it_with_itself": 1, "bond_lengths_ang": {"Ir": [2.09, 2.21], "species C": [1.43]}, "height_over_the_clean_face's_outermost_heavy_atom_ang": 0.4, "binding_energy_eV": {"r²SCAN": 530.41, "RPBE": 530.51, "PBEsol": 530.7}, "in_r²SCAN": {"bader_charge_without_and_with_the_hole_e": [-0.99, -0.69], "correction_for_the_hole's_images_already_included_eV": -0.01}}, {"line": "Ir 4f7/2", "atom": "Ir6", "which_is": "surface Ir bonded to 9 Ir, and to C of the species", "atoms_like_it_with_itself": 1, "bond_lengths_ang": {"Ir": "2.65 to 2.82", "species C": [2.13]}, "height_over_the_clean_face's_outermost_heavy_atom_ang": -1.2, "binding_energy_eV": {"r²SCAN": 60.6, "RPBE": 60.6, "PBEsol": 60.6}, "shifts": [{"from": "the substrate's own line", "eV": {"r²SCAN": -0.21, "RPBE": -0.2, "PBEsol": -0.21}, "initial-state_part_in_r²SCAN_eV": -0.31, "final-state_part_in_r²SCAN_eV": 0.1}], "in_r²SCAN": {"bader_charge_without_and_with_the_hole_e": [0.1, -0.09], "correction_for_the_hole's_images_already_included_eV": 0.0}}], "agreement_of_the_functionals": {"shifts_whose_sign_they_agree_on": 5, "shifts_whose_sign_they_disagree_on": 0, "their_mean_span": "0.10 eV, or 16% of the shifts' mean size"}, "clean_face's_top_atoms'_binding_energies_in_r²SCAN_eV": ["O bonded to 3 Ir, 0.0 Å deep: 530.22", "Ir bonded to O and 9 Ir, 1.2 Å deep: 60.71", "Ir bonded to 9 Ir, 1.3 Å deep: 60.08", "Ir bonded to 12 Ir, 3.4 Å deep: 60.88"], "structure": {"about": "In Å, with z along the outward normal. The atoms with lines are numbered, and the rest of the species and the slab's nearest atoms follow.", "cell_ang": [[10.844, 0.0, 0.0], [-5.422, 9.391, 0.0], [0.0, 0.0, 21.0]], "atoms": ["C1 0.00 0.00 0.00", "C2 -2.20 1.04 0.23", "C3 -0.70 1.20 0.59", "Ir4 -0.01 -0.39 -2.16", "O5 -2.55 2.05 -0.72", "Ir6 -2.70 -0.48 -2.38", "C -2.34 -0.41 -0.28", "C -0.98 -1.00 -0.23", "H -3.12 -0.99 0.22", "H -2.85 1.21 1.09", "H -0.32 2.18 0.29", "H -0.58 1.13 1.68", "H 0.99 -0.25 0.36", "H -0.82 -2.04 -0.01", "Ir -1.33 1.99 -2.42", "O 0.08 -3.62 -1.11", "Ir -4.01 1.92 -2.37", "Ir -1.34 -2.83 -2.41", "Ir -4.01 -2.79 -2.37", "Ir -5.37 -0.43 -2.41", "Ir -2.66 -2.01 -4.58", "Ir -4.02 0.34 -4.56", "O 2.76 1.13 -1.11", "Ir -1.31 0.34 -4.55", "Ir 1.35 1.94 -2.36", "Ir 1.43 -2.74 -2.34", "Ir 2.74 -0.49 -2.34", "Ir -2.68 4.29 -2.46", "Ir 1.37 0.33 -4.56", "Ir 0.04 -1.99 -4.58", "Ir 0.06 4.23 -2.36"]}, "run_times": ["the ground state of a slab in VASP, in PBEsol and then RPBE and then r²SCAN (79 atoms): 2,111 s on 16 vCPUs (AMD EPYC).", "a core hole of a slab in VASP, in PBEsol and then RPBE and then r²SCAN, 6 runs (79 atoms): 2,049 to 2,982 s each on 16 vCPUs (AMD EPYC, Intel Xeon)."]}